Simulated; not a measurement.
{"property": "core-level binding energies and their shifts (XPS)", "surface": "bare Si(100), with buckled dimers (p(2×2))", "species": "SF4 (sulfur tetrafluoride), after a reaction on the surface. It is split into FS (bonded to the surface's Si) and 3 × F (bonded to the surface's Si). Within the adsorbate 3 S–F bonds opened.", "structure_from": "r²SCAN+rVV10 in our DFT code relaxed it, after a search with a learned potential. That search was for the whole adsorbate and met this product on the way, so other products may lie lower, and the barrier to it wasn't calculated. In that functional it lies at -8.70 eV from the clean slab and the free adsorbate.", "series": ["Core levels of the products of the adsorption of fluorinating gases on bare Si(100), with buckled dimers (p(2×2)), changing the gas", "Core levels of the products of the adsorption of compounds of S on bare Si(100), with buckled dimers (p(2×2)), changing the ligands", "Core levels of the products of the adsorption of the compounds MF4 on bare Si(100), with buckled dimers (p(2×2)), changing the central atom M", "Core levels of the products of the adsorption of SF4 on Si(100), changing how the surface is ended"], "slab": "The slab was cut from the bulk crystal, with 7 atomic layers and an H-capped back. The lowest 2 layers and their H are held. Here its cell has 56 Si, 16 H, S and 4 F in all, on 1.18 nm², which makes 0.85 of the added species per nm². The p(2×2) buckling stands in for the real face's closely related c(4×2).", "definition": "A binding energy is the energy that takes one electron out of that atom's core shell, with the other electrons relaxed and the nuclei held, as in the main line of an X-ray photoelectron spectrum (XPS). It counts from the clean face's vacuum level, with the substrate's own lines held where they are on the clean face, as spectra are aligned in practice. A measured spectrum counts from the sample's Fermi level, and so lies several eV lower, so it's the distances between the lines here, the substrate's included, that compare with one. A shift is this line less the other, so that a positive one is a higher binding energy. Its initial-state part is the change in the depth of the shell's Kohn–Sham level without a hole, and its final-state part is the rest, which is negative where the hole is better screened. Satellites, multiplets and vibrations are left out.", "method": "Plane-wave PAW DFT in VASP 6.6.1, in r²SCAN, HSE06 and PBEsol, all on that one structure, with a cutoff of 450 eV, real-space projectors, Gaussian smearing of 0.05 eV, a shifted 2×2 mesh, and the Coulomb kernel cut off across the vacuum. The PAW files are Si_GW, H, S_GW and F. Each energy is the difference of two self-consistent total energies, with and without the hole (ΔSCF). The hole is spherical and has no spin, and the rest of the core is frozen. The runs have no spin. The electron leaves the slab. Our own classical correction turns the thin slab, with a hole in every cell, into a thick solid with one hole. It treats the hole as a charge in a layered dielectric (after Komsa and Pasquarello, Phys. Rev. Lett. 110, 095505, 2013), whose permittivity is the slab's own answer to a field in r²SCAN. With a hole the bands' fillings are held, with few or no empty bands, so VASP's warnings of too few bands and of their order are expected. The energy is minimised until a step gains under 3 meV, or for at most 16 steps (twice, if those still gain over 30), in PBEsol from the ground state's orbitals, and then in each other functional from the last one's. That aims at the state which grows out of the ground state, though where the hole pulls an empty level down, electrons can drift into it. HSE06 took one point of that mesh, plus r²SCAN's change from there to the whole mesh. Charges are Bader's, from critic2, and count the hole's own. They're only a rough guide to a shift, since a hole makes its atom's basin swell, and the border between two atoms of one element moves easily. So a species' gain of Bader electrons overstates what the hole draws from the slab, most of all where its atom is bonded to the surface. A bond here is a distance within about 0.4 Å of the sum of two covalent radii.", "scale": "The calculation gives only differences, so each functional is made to match one measured line of each element, which no shift depends on: S 2p3/2 at 170.2 eV in H2S gas (as given by Jolly, 1980); F 1s at 694.31 eV in HF gas (as given by Beach, 1985); Si 2p3/2 at 107.1 eV in SiH4 gas (our estimate from the 107.3 eV that Ozaki et al., 2016 give for Si 2p, which we take for the doublet's centre).", "known_errors": "Our lab check was on bare and ended faces of Si, Ge, diamond and SiC, small organic molecules on Si and Ge, and bare III–V faces. r²SCAN missed 31 measured shifts between two lines of one element in one sample by 0.12 eV on average, or 25% of their mean size (HSE06 by 0.12 eV and PBEsol by 0.14 eV), and by 0.6 at most, and had the right sign in 24 of the 25 of 0.2 eV or more. It missed 6 distances between lines of unlike elements by 0.17 eV on average, or 0.06% (HSE06 by 0.16 eV and PBEsol by 0.24 eV), and by 0.3 at most. In a change of those from one species or surface to another it missed by 0.23 eV, or 25% of the changes' mean size. That met our own marks. It had no case like this one, with such a species on this sort of substrate, so these values' errors may be larger. On the molecules by which we chose the PAW files, r²SCAN's shifts differed on average from those of all-electron PySCF, whose whole core relaxes, by 0.29 eV for S (6%; 6 molecules; 0.05 eV in the final-state part alone), 0.03 eV for F (3%; 8 molecules; 0.01 eV in the final-state part alone) and 0.18 eV for Si (7%; 6 molecules; 0.11 eV in the final-state part alone). In tests on a few insulators and semiconductors, a line moved by 0.03 eV on average and 0.16 at most with the holes twice as far apart, at the same coverage (21 holes, in PBEsol); by 0.03 eV on average and 0.10 at most with a thicker slab (9 holes, in PBEsol); by 0.01 eV on average and 0.08 at most with a finer k-mesh (15 holes, in PBEsol); by 0.03 eV on average and 0.13 at most with a cutoff of 600 eV and exact projectors (9 holes, in r²SCAN). No shift of a surface species from a free molecule was checked against measurements, and such a one also has the error of the face's vacuum level. The lines are for this coverage, and include the field of the species in the other cells. In three PBEsol tests outside metals, a quarter of the coverage moved a line by 0.14 to 0.37 eV, or 14 to 27% of the species' change to the vacuum level. A line also depends on its structure: bonds 0.02 Å shorter moved one molecule's Hf 4f by 0.22 eV.", "substrate": {"about": "Its own lines are of a hole on one atom near the clean slab's middle, which is only 4 Å under its outermost atoms, moved by their initial-state shifts to the mean of that element's atoms there.", "binding_energy_eV": {"Si 2p3/2": {"r²SCAN": 104.24, "HSE06": 104.29, "PBEsol": 104.34}}, "standard_deviation_of_those_atoms'_levels_in_r²SCAN_eV": {"Si": 0.17}, "electronic_permittivity_in_the_slab's_middle_in_r²SCAN": 12.8, "change_of_the_vacuum_level_from_the_clean_face's_in_r²SCAN_eV": 0.73}, "lines": [{"line": "S 2p3/2", "atom": "S1", "which_is": "S in FS, bonded to F, and to Si of the surface", "atoms_like_it_with_itself": 1, "bond_lengths_ang": {"F": [1.64], "surface Si": [2.13]}, "height_over_the_clean_face's_outermost_heavy_atom_ang": 1.5, "doubt": "Its energy was slow to settle, probably as electrons drifted into a level that the hole pulls down. So every functional's value may include some or all of that transfer, and a measured line may be split, or lie higher. ", "binding_energy_eV": {"r²SCAN": 168.11, "HSE06": 168.21, "PBEsol": 168.02}, "shifts": [{"from": "free SF4's S bonded to 4 F", "eV": {"r²SCAN": -9.29, "HSE06": -9.55, "PBEsol": -9.03}, "initial-state_part_in_r²SCAN_eV": -5.7, "final-state_part_in_r²SCAN_eV": -3.59}], "in_r²SCAN": {"bader_charge_without_and_with_the_hole_e": [-0.05, 0.12], "species'_gain_of_bader_electrons_with_the_hole": 0.53, "correction_for_the_hole's_images_already_included_eV": 2.44}}, {"line": "F 1s", "atom": "F2", "which_is": "F, bonded to Si of the surface", "atoms_like_it_with_itself": 3, "bond_lengths_ang": {"surface Si": [1.61]}, "height_over_the_clean_face's_outermost_heavy_atom_ang": 1.2, "binding_energy_eV": {"r²SCAN": 690.39, "HSE06": 690.26, "PBEsol": 690.32}, "shifts": [{"from": "free SF4's F bonded to S (the mean of 4 such atoms, at 693.94 eV in r²SCAN, which lie from 692.80 to 695.08)", "eV": {"r²SCAN": -3.55, "HSE06": -3.66, "PBEsol": -3.57}, "initial-state_part_in_r²SCAN_eV": -1.51, "final-state_part_in_r²SCAN_eV": -2.04}], "in_r²SCAN": {"bader_charge_without_and_with_the_hole_e": [-0.85, -0.05], "species'_gain_of_bader_electrons_with_the_hole": 0.14, "range_of_the_like_atoms'_initial-state_shifts_from_this_one_eV": [-0.24, 0.17], "correction_for_the_hole's_images_already_included_eV": 2.54}}, {"line": "F 1s", "atom": "F3", "which_is": "F in FS, bonded to S", "atoms_like_it_with_itself": 1, "bond_lengths_ang": {"S": [1.64]}, "height_over_the_clean_face's_outermost_heavy_atom_ang": 2.4, "doubt": "Its energy was slow to settle, probably as electrons drifted into a level that the hole pulls down. So every functional's value may include some or all of that transfer, and a measured line may be split, or lie higher. ", "binding_energy_eV": {"r²SCAN": 689.96, "HSE06": 689.87, "PBEsol": 689.88}, "shifts": [{"from": "free SF4's F bonded to S (the mean of 4 such atoms, at 693.94 eV in r²SCAN, which lie from 692.80 to 695.08)", "eV": {"r²SCAN": -3.98, "HSE06": -4.05, "PBEsol": -4.0}, "initial-state_part_in_r²SCAN_eV": -1.15, "final-state_part_in_r²SCAN_eV": -2.83}], "in_r²SCAN": {"bader_charge_without_and_with_the_hole_e": [-0.65, 0.02], "species'_gain_of_bader_electrons_with_the_hole": 0.51, "correction_for_the_hole's_images_already_included_eV": 2.63}}, {"line": "Si 2p3/2", "atom": "Si4", "which_is": "surface Si bonded to 3 Si, and to F of the species", "atoms_like_it_with_itself": 3, "bond_lengths_ang": {"Si": [2.36, 2.36, 2.42], "species F": [1.61]}, "height_over_the_clean_face's_outermost_heavy_atom_ang": -0.3, "binding_energy_eV": {"r²SCAN": 105.26, "HSE06": 105.32, "PBEsol": 105.25}, "shifts": [{"from": "the substrate's own line", "eV": {"r²SCAN": 1.01, "HSE06": 1.03, "PBEsol": 0.91}, "initial-state_part_in_r²SCAN_eV": 0.64, "final-state_part_in_r²SCAN_eV": 0.37}], "in_r²SCAN": {"bader_charge_without_and_with_the_hole_e": [0.8, -0.2], "range_of_the_like_atoms'_initial-state_shifts_from_this_one_eV": [-0.07, 0.21], "correction_for_the_hole's_images_already_included_eV": 2.31}}, {"line": "Si 2p3/2", "atom": "Si5", "which_is": "surface Si bonded to 3 Si, and to S of the species", "atoms_like_it_with_itself": 1, "bond_lengths_ang": {"Si": [2.35, 2.36, 2.42], "species S": [2.13]}, "height_over_the_clean_face's_outermost_heavy_atom_ang": -0.3, "binding_energy_eV": {"r²SCAN": 104.56, "HSE06": 104.63, "PBEsol": 104.63}, "shifts": [{"from": "the substrate's own line", "eV": {"r²SCAN": 0.32, "HSE06": 0.33, "PBEsol": 0.29}, "initial-state_part_in_r²SCAN_eV": 0.11, "final-state_part_in_r²SCAN_eV": 0.21}], "in_r²SCAN": {"bader_charge_without_and_with_the_hole_e": [0.62, -0.74], "correction_for_the_hole's_images_already_included_eV": 2.33}}], "agreement_of_the_functionals": {"shifts_whose_sign_they_agree_on": 5, "shifts_whose_sign_they_disagree_on": 0, "their_mean_span": "0.17 eV, or 5% of the shifts' mean size"}, "clean_face's_top_atoms'_binding_energies_in_r²SCAN_eV": ["Si bonded to 3 Si, 0.0 Å deep: 103.74", "Si bonded to 4 Si, 1.5 Å deep: 104.27", "Si bonded to 3 Si, 0.7 Å deep: 104.46"], "structure": {"about": "In Å, with z along the outward normal. The atoms with lines are numbered, and the rest of the species and the slab's nearest atoms follow.", "cell_ang": [[10.872, 0.0, 0.0], [0.0, 10.872, 0.0], [0.0, 0.0, 22.0]], "atoms": ["S1 0.00 0.00 0.00", "F2 -2.53 3.05 -0.27", "F3 0.79 1.14 0.88", "Si4 -2.09 2.73 -1.78", "Si5 -0.41 0.99 -1.84", "F 3.02 -2.47 -0.25", "F 2.75 3.36 -0.33", "Si 3.21 -2.73 -1.81", "Si 2.17 3.85 -1.75", "Si 1.39 1.97 -2.98", "Si -1.40 -0.81 -2.99", "Si -3.91 1.84 -2.99", "Si -1.12 4.56 -2.92", "Si 4.04 4.59 -3.04", "Si 4.14 -0.91 -2.97", "Si 4.95 6.54 -2.22", "Si 0.47 -5.34 -1.44", "Si 1.40 -3.74 -2.93", "Si 0.04 3.21 -4.45", "Si -2.63 0.49 -4.49"]}, "run_times": ["the ground state of a slab in VASP, in PBEsol and then r²SCAN, with its answer to a field (77 atoms): 458 s on 16 vCPUs (Intel Xeon).", "the ground state of a slab in VASP, in PBEsol and then r²SCAN and then HSE06 (77 atoms): 329 s on 16 vCPUs (AMD EPYC).", "a core hole of a slab in VASP, in PBEsol and then r²SCAN, 5 runs (77 atoms): 192 to 258 s each on 16 vCPUs (AMD EPYC, Intel Xeon).", "a core hole of a slab in VASP, in PBEsol and then r²SCAN and then HSE06, 5 runs (77 atoms): 267 to 470 s each on 16 vCPUs (AMD EPYC)."]}